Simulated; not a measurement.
{"formula": "AuNb2Te4", "space_group": "P3m1", "property": "one free layer's structure and bands, and the energy to peel it off the crystal", "method": {"name": "r²SCAN+rVV10", "program": "dft", "known_error": "Layers with moments or a Hubbard U are all but untested against measurement, and in our tests of r²SCAN+rVV10 on others its exfoliation energies lay within the wide scatter of measurements for three crystals and 35% under the one measurement for a fourth, and of gapless layers only graphene has been compared, whose work function it put 0.3 eV too low."}, "notes": ["The layer is polar, so its work functions are for its lower face and then its upper one, by the heights in its structure.", "The layer's values leave out spin–orbit coupling.", "r²SCAN can give a metal moments that the real one lacks, so the layer's may be false, and so may the bands that it has with them.", "The shortest contact between the crystal's layers is Te–Te.", "The layer was relaxed with about 14 Å of vacuum between its images, keeping its symmetry, and wasn't tested for distortions or unstable vibrations. Its cell is converged to about 0.3% by its stress, with any steps made between relaxations in fixed cells.", "The space group and the ground state are the bulk crystal's, as are the sizes of the errors in the later notes, though their warnings about the method hold for the layer too."], "caution": "Some of these results are doubtful; see the notes after them.", "values": {"exfoliation_energy_meV_per_Å2": 26.6, "exfoliation_energy_meV_per_atom": 47, "exfoliation_energy_from_a_better_stacking_meV_per_Å2": 27.5, "layer_band_gap_eV": 0.0, "layer_states_at_fermi_level_per_eV_per_atom": 0.49, "layer_work_function_eV": [5.13, 5.22], "layer_step_in_vacuum_level_eV": 0.09, "layer_magnetic_order": "ferromagnetic", "layer_net_moment_μB_per_formula_unit": 0.5, "layer_thickness_between_outermost_nuclei_Å": 11.4, "layer_strain_when_freed_percent": 0.3, "layer_spacing_in_the_crystal_Å": 14.77, "shortest_contact_between_layers_Å": 3.98}, "structure": {"free_layer": {"layer_group_in_its_standard_setting": "p3m1", "cell": {"a": 3.776, "b": 3.776, "gamma": 120.0}, "columns": ["element", "x", "y", "height_Å", "moment_within_its_sphere_μB"], "atoms": [["Au", 0.3333, 0.6667, 0.403, 0.0], ["Nb", 0.0, 0.0, -3.924, 0.3], ["Nb", 0.3333, 0.6667, 3.917, 0.03], ["Te", 0.3333, 0.6667, -5.701, 0.01], ["Te", 0.3333, 0.6667, -2.185, -0.01], ["Te", 0.0, 0.0, 2.175, 0.0], ["Te", 0.0, 0.0, 5.701, 0.0]], "relaxed_in": "r²SCAN+rVV10"}, "bulk_crystal": {"cell": {"a": 3.766, "c": 14.771}, "sites": [["Au", "1a", 0, 0, 0], ["Nb", "1a", 0, 0, 0.24], ["Nb", "1b", "1/3", "2/3", 0.7072], ["Te", "1a", 0, 0, 0.5868], ["Te", "1a", 0, 0, 0.8248], ["Te", "1b", "1/3", "2/3", 0.1214], ["Te", "1b", "1/3", "2/3", 0.3608]], "relaxed_in": "r²SCAN+rVV10", "starting_structure": "a guess, made by putting other elements into a structure that a learned potential had relaxed, and scaling its cell"}}, "ground_state": {"method": "r²SCAN+rVV10", "program": "dft", "energy_above_hull_meV_per_atom": 105, "magnetic_order": "none", "kind_of_order_is_decided_in_this_method": false}, "notes_on_the_results": {"notes": ["By an estimate from runs of rigid layers, the crystal would gain 0.9 meV/Å² by sliding its layers to another stacking.", "Unlike the crystal, the free layer has moments, from a start with parallel spins, which alone was tried.", "The remaining notes are on the crystal's structure and ground state.", "The magnetic order is undecided, since the lowest states are too close to rank with confidence."]}, "run_times": {"this_property": ["r²SCAN+rVV10 single point, 8 runs (7 atoms): from 7 s (225 k-points, spin-polarised, cell with vacuum) to 69 s (1,125 k-points) on 16 vCPUs, summing to 3.6 min.", "r²SCAN+rVV10 single point (7 atoms, 225 k-points, cell with vacuum): 26 s on 4 vCPUs (Intel Xeon).", "r²SCAN+rVV10 relaxation in a fixed cell, 3 runs (7 atoms, 225 k-points, spin-polarised, cell with vacuum): from 15 s to 28 s (both of those: 5 steps) on 16 vCPUs (Intel Xeon), summing to 69 s.", "r²SCAN+rVV10 single point with band energies (7 atoms, 225 k-points, bands at 121 k-points, spin-polarised, cell with vacuum): 45 s on 16 vCPUs (Intel Xeon).", "Together these used 89 vCPU-minutes."]}}